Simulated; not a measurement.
{"formula": "In2Te2Se", "space_group": "Cc", "property": "quasiparticle band gap", "method": {"name": "G₀W₀ from r²SCAN, without phonons or spin–orbit coupling, but for the values that name the coupling", "program": "dft", "known_error": "In our tests on 16 semiconductors with heavy atoms, none an oxide, G₀W₀ from r²SCAN missed the measured band gap by 0.2 eV on average without spin–orbit coupling, and by 0.13 with it."}, "notes": ["For the gap with spin–orbit coupling, each band edge is moved as the coupling moves it in r²SCAN.", "The DFT code gives the quasiparticle levels, and our own scripts extrapolate them in plane waves and k-points and interpolate them onto a denser mesh of k-points."], "values": {"band_gap_eV": 1.91, "gap_type": "direct", "valence_top_at": "Γ", "conduction_bottom_at": "Γ", "least_direct_gap_eV": 1.91, "numerical_error_eV": 0.07, "quasiparticle_weight_at_valence_top": 0.75, "quasiparticle_weight_at_conduction_bottom": 0.78, "gap_between_the_same_states_in_r²SCAN_eV": 1.33, "gap_between_the_same_states_with_bare_exchange_eV": 6.7, "band_gap_with_spin_orbit_eV": 1.75, "least_direct_gap_with_spin_orbit_eV": 1.75}, "structure": {"cell": {"a": 7.445, "b": 12.829, "c": 7.536, "beta": 109.44}, "sites": [["In", "4a", 0, 0.0895, 0], ["In", "4a", 0.046, 0.2575, 0.5094], ["Te", "4a", 0.1494, 0.2773, 0.9034], ["Te", "4a", 0.1939, 0.076, 0.3937], ["Se", "4a", 0.1397, 0.4185, 0.3629]], "relaxed_in": "r²SCAN+rVV10", "starting_structure": "a calculated one, made by putting other elements into a structure from the Materials Project or the Crystallography Open Database and relaxing it with the learned potential PET-OMat"}, "ground_state": {"method": "r²SCAN+rVV10", "program": "dft", "energy_above_hull_meV_per_atom": 11, "band_gap_eV": 1.3, "band_gap_with_spin_orbit_eV": 1.13, "magnetic_order": "none"}, "notes_on_the_results": {"notes": ["G₀W₀ starts from r²SCAN without rVV10, whose gap on this structure is 1.33 eV.", "On 24 k-points, with the screening and the empty bands cut off at 100 eV, G₀W₀'s gap is an unconverged 1.84 eV. Extrapolating the mesh, from 8 and 24 points, changes that by +0.05 eV. Extrapolating the basis, by runs with harder PAW files and cutoffs of up to 260 eV on a coarser mesh, and by a remainder that is fitted to higher cutoffs in small cells, changes it by +0.03 eV. The numerical error is about ±0.07 eV, mostly from the basis."]}, "run_times": {"this_property": ["G₀W₀@r²SCAN quasiparticle energies with their ground state, 3 runs (10 atoms): from 16 s (3 k-points, 845 bands, 100 eV screening cutoff) to 31 s (3 k-points, 919 bands, 105 eV screening cutoff) on 4 vCPUs (AMD EPYC), summing to 71 s.", "G₀W₀@r²SCAN quasiparticle energies with their ground state, 2 runs (10 atoms): 27 s (3 k-points, 1,723 bands, 165 eV screening cutoff) and 46 s (24 k-points, 845 bands, 100 eV screening cutoff) on 16 vCPUs (AMD EPYC).", "G₀W₀@r²SCAN quasiparticle energies with their ground state (10 atoms, 3 k-points, 3,321 bands, 260 eV screening cutoff): 45 s on 60 vCPUs (AMD EPYC).", "r²SCAN+rVV10 single point with band energies, 2 runs (10 atoms, 3×3×3 k-mesh): 15 s (bands at 7 k-points) and 19 s (bands at 1 k-point) on 4 vCPUs (Intel Xeon).", "r²SCAN single point, 2 runs (10 atoms): 18 s (3×3×3 k-mesh) and 29 s (5×5×5 k-mesh) on 4 vCPUs.", "r²SCAN single point with band energies, 3 runs (10 atoms, 3×3×3 k-mesh): from 8 s (bands at 5 k-points) to 52 s (bands at 76 k-points) on 4 vCPUs, summing to 77 s.", "r²SCAN+SOC single point with band energies (10 atoms, 3×3×3 k-mesh, with a search for the band edges over many further k-points): 93 s on 4 vCPUs (Intel Xeon 6975P-C).", "Together these used 86 vCPU-minutes."]}}